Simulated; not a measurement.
{"material": "amorphous Sr₀.₈Si₀.₂O₁.₂ on InP", "family": "amorphous insulators on silicon, germanium and other cubic channels", "design": {"channel": "InP", "host": "Sr", "guest": "Si", "share": 0.2, "nitrogen": 0}, "what": "one periodic stack of amorphous Sr₀.₈Si₀.₂O₁.₂ and InP(001), with two interfaces", "formula": "In48Sr52O90P40Si13", "method": "A stack is periodic, with two abrupt interfaces on InP(001), and has no native oxide, interlayer, hydrogen or fixed charge. Both of the channel's faces end in In. The insulator has just enough extra anions to take the electrons of the faces' cut bonds. The insulator was melted and quenched between the faces by the learned potential PET-MAD, with every mass set to 25 u, under restraints that keep the channel whole, its back bonds free of anions, the anions apart and the film unpolarised. Then r²SCAN relaxed it for up to about eight steps at one k-point, with the channel's inner planes held, and lined up the two sides by the potentials at their atoms. The insulator's edges are medians over 6 cells of the glass alone, which PET-MAD quenched and r²SCAN relaxed. They are from PBE0 with 1/ε∞ of exact exchange, in one snapshot of PET-MAD's zero-point and 300 K vibrations. The channel's edges are HSE06's at r²SCAN's lattice, with the valence edge raised as spin–orbit coupling raises r²SCAN's. The code is our DFT code, but for the channel's lattice and spin–orbit shift and the glass's ε∞, which are VASP's.", "check_against_measurements": {"summary": "This method failed its check, against internal photoemission from one group on 12 channels and photoemission from seven groups on silicon. Between channels, a change in the insulator's conduction edge over the channel's valence edge was 0.68 eV off (root mean square), where 0.5 was allowed and predicting no change gives 0.70. A change of insulator was 0.69 eV off for electrons, against 0.64, and 0.87 for holes, against 0.92. Without silica, both were about twice as far off as predicting no change. Against internal photoemission, the conduction edges of insulators other than silica lay 0.5 eV too low on silicon, on average, and 0.5 eV too high on germanium. Barriers for holes were 0.7 eV too high on average, and Al₂O₃'s and HfO₂'s on silicon 0.9 to 2.3 eV too high. Nine of the alloy channels weren't compared, SiGe among them. The channel's gap, which the barrier for electrons subtracts, is unchecked, as are the density, the permittivity and the bonds.", "properties": {}}, "caveats": ["The potential feels no long-range field, and it sets where the ions near the interface end up, and so the interface's dipole. Melting eight pairs again in r²SCAN moved their mean barriers by up to 0.7 eV, and the standard errors leave that out.", "A stack has a gap if r²SCAN gives it over 0.3 eV at its one k-point. The others are averaged in, and the mean is unsound if they are the majority.", "By our own rule, a cell is partly crystallised if its cations' strongest Bragg peak is over half a perfect crystal's. Glassy ones have 0.15 to 0.4 of it, and some lie between.", "The hybrid's gaps of these glasses can miss those of real films by about 2 eV either way. Silica's is 9.9 eV against a measured 8.9 (Afanas'ev and Stesmans, 2000)."], "this_stack": {"electron_barrier_ev": 1.987, "hole_barrier_ev": 1.772, "r2scan_gap_at_one_k_point_ev": 1.631}, "mean_of_all_stacks": {"electron_barrier_ev": 2.122, "hole_barrier_ev": 1.636, "percent_with_a_gap": 100.0}, "partly_crystallised": false, "strongest_bragg_peak_of_the_cations": 0.244, "mean_atom_of_the_channel_faces": {"bonds_to_insulator_anions": 2.312, "bonds_to_insulator_cations": 0.062, "bonds_along_the_face": 0.0, "share_with_under_four_bonds": 0.0}, "largest_force_left_ev_angstrom": 0.07, "quench_ps": 13.8, "structure_from_learned_potential": {"lattice_angstrom": [[11.81, 0.0, 0.0], [0.0, 11.81, 0.0], [0.0, 0.0, 38.132]], "sites_fractional": [["In", 0.9753, 0.967, 0.3924], ["In", 0.2934, 0.2871, 0.385], ["In", 0.0504, 0.5337, 0.3887], ["In", 0.2623, 0.7498, 0.3852], ["In", 0.5186, 0.9531, 0.3969], ["In", 0.7251, 0.2008, 0.3902], ["In", 0.5124, 0.5126, 0.3816], ["In", 0.7649, 0.7383, 0.3971], ["P", 0.1345, 0.3769, 0.3497], ["P", 0.3879, 0.1178, 0.354], ["P", 0.122, 0.8752, 0.3511], ["P", 0.3787, 0.6266, 0.3447], ["P", 0.6385, 0.3657, 0.3511], ["P", 0.8792, 0.117, 0.3512], ["P", 0.6388, 0.858, 0.3509], ["P", 0.8877, 0.6233, 0.3521], ["In", 0.9997, 0.2498, 0.3112], ["In", 0.2528, 0.006, 0.3126], ["In", 1.0, 0.7514, 0.3104], ["In", 0.2511, 0.5006, 0.3083], ["In", 0.5011, 0.2475, 0.3115], ["In", 0.7486, 0.9965, 0.3113], ["In", 0.5059, 0.7557, 0.3095], ["In", 0.7572, 0.5014, 0.3116], ["P", 0.125, 0.125, 0.271], ["P", 0.375, 0.375, 0.271], ["P", 0.125, 0.625, 0.271], ["P", 0.375, 0.875, 0.271], ["P", 0.625, 0.125, 0.271], ["P", 0.875, 0.375, 0.271], ["P", 0.625, 0.625, 0.271], ["P", 0.875, 0.875, 0.271], ["In", 0.0, 0.0, 0.2323], ["In", 0.25, 0.25, 0.2323], ["In", 0.0, 0.5, 0.2323], ["In", 0.25, 0.75, 0.2323], ["In", 0.5, 0.0, 0.2323], ["In", 0.75, 0.25, 0.2323], ["In", 0.5, 0.5, 0.2323], ["In", 0.75, 0.75, 0.2323], ["P", 0.125, 0.375, 0.1936], ["P", 0.375, 0.125, 0.1936], ["P", 0.125, 0.875, 0.1936], ["P", 0.375, 0.625, 0.1936], ["P", 0.625, 0.375, 0.1936], ["P", 0.875, 0.125, 0.1936], ["P", 0.625, 0.875, 0.1936], ["P", 0.875, 0.625, 0.1936], ["In", 0.0, 0.25, 0.1549], ["In", 0.25, 0.0, 0.1549], ["In", 0.0, 0.75, 0.1549], ["In", 0.25, 0.5, 0.1549], ["In", 0.5, 0.25, 0.1549], ["In", 0.75, 0.0, 0.1549], ["In", 0.5, 0.75, 0.1549], ["In", 0.75, 0.5, 0.1549], ["P", 0.125, 0.125, 0.1161], ["P", 0.375, 0.375, 0.1161], ["P", 0.125, 0.625, 0.1161], ["P", 0.375, 0.875, 0.1161], ["P", 0.625, 0.125, 0.1161], ["P", 0.875, 0.375, 0.1161], ["P", 0.625, 0.625, 0.1161], ["P", 0.875, 0.875, 0.1161], ["In", 0.997, 0.0047, 0.0774], ["In", 0.2521, 0.2505, 0.0786], ["In", 0.0056, 0.4979, 0.0769], ["In", 0.2583, 0.7396, 0.0761], ["In", 0.5011, 0.9991, 0.0791], ["In", 0.7543, 0.2485, 0.0773], ["In", 0.5003, 0.5035, 0.0753], ["In", 0.7461, 0.7513, 0.0779], ["P", 0.137, 0.3746, 0.0385], ["P", 0.3854, 0.1303, 0.0412], ["P", 0.1274, 0.8734, 0.0424], ["P", 0.3888, 0.6315, 0.0316], ["P", 0.6331, 0.3759, 0.0378], ["P", 0.8872, 0.1388, 0.0372], ["P", 0.6222, 0.8798, 0.0384], ["P", 0.8786, 0.6329, 0.04], ["In", 0.035, 0.2467, 0.9939], ["In", 0.2489, 0.0106, 0.0081], ["In", 0.9785, 0.7847, 0.0047], ["In", 0.2803, 0.4668, 0.9986], ["In", 0.5152, 0.2386, 0.0004], ["In", 0.7493, 0.014, 0.0049], ["In", 0.4844, 0.8137, 0.9913], ["In", 0.7819, 0.4872, 0.0035], ["O", 0.0168, 0.6785, 0.7236], ["O", 0.017, 0.4209, 0.5927], ["Sr", 0.7775, 0.4682, 0.4262], ["O", 0.9224, 0.0721, 0.8496], ["O", 0.622, 0.7084, 0.8947], ["Sr", 0.7289, 0.5202, 0.8863], ["Sr", 0.416, 0.4265, 0.5795], ["Si", 0.5437, 0.2874, 0.8826], ["Sr", 0.2783, 0.0242, 0.7704], ["O", 0.6406, 0.8114, 0.7663], ["Sr", 0.817, 0.7174, 0.7427], ["Sr", 0.767, 0.2098, 0.8367], ["Sr", 0.0273, 0.0093, 0.4998], ["Si", 0.0969, 0.5233, 0.6041], ["Sr", 0.1929, 0.6918, 0.5439], ["O", 0.816, 0.6623, 0.4437], ["O", 0.5513, 0.2934, 0.84], ["Sr", 0.9323, 0.5836, 0.6721], ["O", 0.4463, 0.4603, 0.7714], ["O", 0.601, 0.4568, 0.547], ["Si", 0.8455, 0.9636, 0.8603], ["O", 0.9708, 0.7763, 0.6449], ["Sr", 0.2415, 0.6546, 0.742], ["O", 0.1482, 0.1886, 0.8961], ["Sr", 0.4778, 0.2471, 0.4504], ["O", 0.8738, 0.8573, 0.8334], ["Sr", 0.4606, 0.123, 0.5378], ["Si", 0.4217, 0.8568, 0.6043], ["O", 0.1182, 0.5284, 0.6467], ["O", 0.4694, 0.8812, 0.8912], ["Si", 0.4433, 0.1864, 0.7139], ["O", 0.1284, 0.0974, 0.9816], ["O", 0.5487, 0.2801, 0.7116], ["O", 0.1751, 0.6289, 0.4155], ["Sr", 0.0475, 0.8605, 0.6972], ["O", 0.956, 0.182, 0.9379], ["Sr", 0.3109, 0.6465, 0.6364], ["Sr", 0.6208, 0.6311, 0.6445], ["Sr", 0.2991, 0.825, 0.8553], ["O", 0.8698, 0.9135, 0.8998], ["O", 0.7113, 0.9973, 0.8573], ["Sr", 0.9829, 0.6067, 0.4772], ["O", 0.3965, 0.0078, 0.4805], ["Sr", 0.8026, 0.2874, 0.4988], ["Sr", 0.6671, 0.7991, 0.8299], ["O", 0.4584, 0.5089, 0.6376], ["Sr", 0.0251, 0.2466, 0.4383], ["Sr", 0.2985, 0.0487, 0.8972], ["Si", 0.8877, 0.8123, 0.5332], ["O", 0.1631, 0.6523, 0.8593], ["Sr", 0.0208, 0.4912, 0.7546], ["O", 0.4102, 0.3992, 0.4102], ["Sr", 0.0029, 0.4718, 0.8422], ["O", 0.2775, 0.458, 0.8476], ["Sr", 0.4115, 0.8649, 0.7009], ["O", 0.0141, 0.784, 0.5185], ["O", 0.6542, 0.4561, 0.4788], ["O", 0.9015, 0.6083, 0.8959], ["O", 0.8005, 0.4183, 0.8334], ["O", 0.2529, 0.2379, 0.4365], ["O", 0.5727, 0.8885, 0.4478], ["O", 0.5364, 0.7809, 0.6121], ["Si", 0.5673, 0.4048, 0.5085], ["O", 0.6705, 0.2497, 0.8963], ["O", 0.805, 0.2451, 0.4368], ["O", 0.5993, 0.9972, 0.5076], ["O", 0.0862, 0.071, 0.774], ["O", 0.3484, 0.2251, 0.6846], ["O", 0.9969, 0.2048, 0.5003], ["O", 0.8633, 0.8999, 0.9813], ["Sr", 0.2654, 0.3642, 0.7782], ["Sr", 0.7413, 0.3822, 0.7112], ["O", 0.2465, 0.5359, 0.9502], ["Sr", 0.4091, 0.1105, 0.632], ["Sr", 0.608, 0.0456, 0.9123], ["O", 0.3884, 0.1963, 0.7538], ["O", 0.3444, 0.9044, 0.9763], ["Sr", 0.1001, 0.1518, 0.8332], ["O", 0.222, 0.5292, 0.5862], ["Si", 0.5058, 0.9216, 0.4849], ["O", 0.3275, 0.7753, 0.586], ["O", 0.5121, 0.4167, 0.8965], ["O", 0.1738, 0.8825, 0.9049], ["O", 0.2326, 0.8621, 0.7325], ["Sr", 0.742, 0.0049, 0.4598], ["O", 0.2125, 0.4487, 0.723], ["Sr", 0.131, 0.3476, 0.6779], ["O", 0.8333, 0.8971, 0.4138], ["Sr", 0.019, 0.9855, 0.9392], ["O", 0.645, 0.1344, 0.975], ["O", 0.8976, 0.8218, 0.5776], ["O", 0.0501, 0.3238, 0.797], ["O", 0.4495, 0.7148, 0.9414], ["O", 0.6216, 0.6115, 0.41], ["Sr", 0.2356, 0.7459, 0.9478], ["O", 0.1656, 0.5589, 0.7961], ["O", 0.4172, 0.6592, 0.7056], ["O", 0.6664, 0.5922, 0.8217], ["O", 0.2629, 0.0109, 0.8339], ["Si", 0.7641, 0.5107, 0.8035], ["O", 0.5991, 0.1082, 0.4164], ["O", 0.9019, 0.4531, 0.514], ["O", 0.9891, 0.4502, 0.4317], ["O", 0.7087, 0.4534, 0.7687], ["Sr", 0.513, 0.5216, 0.9516], ["O", 0.7158, 0.519, 0.9539], ["Sr", 0.7972, 0.7526, 0.9372], ["O", 0.4965, 0.8028, 0.5064], ["O", 0.4093, 0.3588, 0.9756], ["O", 0.3522, 0.6588, 0.822], ["Sr", 0.2804, 0.4882, 0.4581], ["O", 0.4343, 0.4233, 0.498], ["O", 0.4642, 0.9701, 0.5829], ["Sr", 0.568, 0.2909, 0.7766], ["Sr", 0.9487, 0.2045, 0.7557], ["Si", 0.051, 0.2592, 0.9173], ["Si", 0.9287, 0.7278, 0.6076], ["Sr", 0.0193, 0.5161, 0.9418], ["Sr", 0.7806, 0.2778, 0.9481], ["Sr", 0.6961, 0.9987, 0.7439], ["Sr", 0.6309, 0.8572, 0.5541], ["Sr", 0.2594, 0.0288, 0.4321], ["Sr", 0.2961, 0.3657, 0.9121], ["O", 0.3603, 0.8758, 0.4073], ["O", 0.9885, 0.3545, 0.8937], ["Sr", 0.075, 0.3753, 0.5317], ["Sr", 0.5608, 0.6184, 0.751], ["O", 0.8757, 0.5849, 0.793], ["O", 0.0228, 0.7291, 0.9555], ["O", 0.947, 0.3631, 0.7079], ["O", 0.4515, 0.1968, 0.8984], ["O", 0.1618, 0.5391, 0.5042], ["Sr", 0.4108, 0.4413, 0.6968], ["O", 0.883, 0.9142, 0.7347], ["O", 0.12, 0.3269, 0.9486], ["Sr", 0.4809, 0.4993, 0.8336], ["O", 0.5865, 0.2651, 0.5075], ["O", 0.035, 0.6477, 0.5915], ["Sr", 0.7953, 0.5336, 0.5572], ["O", 0.7496, 0.1727, 0.7725], ["O", 0.367, 0.8989, 0.6422], ["O", 0.9105, 0.3855, 0.9835], ["O", 0.7864, 0.7191, 0.5275], ["Sr", 0.6327, 0.6729, 0.4729], ["Si", 0.5347, 0.7898, 0.916], ["Sr", 0.0108, 0.7638, 0.8793], ["O", 0.4923, 0.0574, 0.7085], ["Sr", 0.0009, 0.8993, 0.7836], ["O", 0.0544, 0.0304, 0.4374], ["O", 0.6076, 0.8599, 0.9466], ["O", 0.8475, 0.9349, 0.5181], ["Si", 0.2403, 0.5819, 0.8313], ["O", 0.822, 0.6414, 0.6148], ["O", 0.3971, 0.233, 0.5857], ["O", 0.7298, 0.5826, 0.6987]]}, "structure_after_r2scan": {"lattice_angstrom": [[11.81, 0.0, 0.0], [0.0, 11.81, 0.0], [0.0, 0.0, 38.132]], "sites_fractional": [["In", 0.9682, 0.9677, 0.3916], ["In", 0.2833, 0.2843, 0.3829], ["In", 0.0394, 0.5329, 0.3883], ["In", 0.2558, 0.7467, 0.3841], ["In", 0.5089, 0.9585, 0.3943], ["In", 0.7194, 0.2041, 0.3889], ["In", 0.502, 0.5078, 0.3804], ["In", 0.7581, 0.7376, 0.3953], ["P", 0.1266, 0.3781, 0.3487], ["P", 0.3823, 0.1164, 0.3527], ["P", 0.1168, 0.8751, 0.3508], ["P", 0.3739, 0.6264, 0.3435], ["P", 0.6339, 0.3659, 0.3499], ["P", 0.8755, 0.1188, 0.3508], ["P", 0.6341, 0.8587, 0.3503], ["P", 0.8826, 0.6242, 0.3509], ["In", 0.9974, 0.2482, 0.3109], ["In", 0.2494, 0.0027, 0.3122], ["In", 0.9982, 0.75, 0.3101], ["In", 0.2478, 0.4982, 0.3081], ["In", 0.4986, 0.2455, 0.3112], ["In", 0.7472, 0.9953, 0.3114], ["In", 0.5042, 0.7544, 0.3092], ["In", 0.7549, 0.4999, 0.3112], ["P", 0.125, 0.125, 0.271], ["P", 0.375, 0.375, 0.271], ["P", 0.125, 0.625, 0.271], ["P", 0.375, 0.875, 0.271], ["P", 0.625, 0.125, 0.271], ["P", 0.875, 0.375, 0.271], ["P", 0.625, 0.625, 0.271], ["P", 0.875, 0.875, 0.271], ["In", 0.0, 0.0, 0.2323], ["In", 0.25, 0.25, 0.2323], ["In", 0.0, 0.5, 0.2323], ["In", 0.25, 0.75, 0.2323], ["In", 0.5, 0.0, 0.2323], ["In", 0.75, 0.25, 0.2323], ["In", 0.5, 0.5, 0.2323], ["In", 0.75, 0.75, 0.2323], ["P", 0.125, 0.375, 0.1936], ["P", 0.375, 0.125, 0.1936], ["P", 0.125, 0.875, 0.1936], ["P", 0.375, 0.625, 0.1936], ["P", 0.625, 0.375, 0.1936], ["P", 0.875, 0.125, 0.1936], ["P", 0.625, 0.875, 0.1936], ["P", 0.875, 0.625, 0.1936], ["In", 0.0, 0.25, 0.1549], ["In", 0.25, 0.0, 0.1549], ["In", 0.0, 0.75, 0.1549], ["In", 0.25, 0.5, 0.1549], ["In", 0.5, 0.25, 0.1549], ["In", 0.75, 0.0, 0.1549], ["In", 0.5, 0.75, 0.1549], ["In", 0.75, 0.5, 0.1549], ["P", 0.125, 0.125, 0.1161], ["P", 0.375, 0.375, 0.1161], ["P", 0.125, 0.625, 0.1161], ["P", 0.375, 0.875, 0.1161], ["P", 0.625, 0.125, 0.1161], ["P", 0.875, 0.375, 0.1161], ["P", 0.625, 0.625, 0.1161], ["P", 0.875, 0.875, 0.1161], ["In", 0.9936, 0.0063, 0.0772], ["In", 0.2475, 0.2544, 0.0782], ["In", 0.0017, 0.4999, 0.0766], ["In", 0.2526, 0.7446, 0.0758], ["In", 0.4978, 0.0014, 0.0787], ["In", 0.7516, 0.2503, 0.0771], ["In", 0.4957, 0.507, 0.0756], ["In", 0.7421, 0.7543, 0.0775], ["P", 0.1256, 0.372, 0.0373], ["P", 0.3756, 0.129, 0.0406], ["P", 0.1175, 0.8734, 0.0403], ["P", 0.381, 0.633, 0.0311], ["P", 0.6221, 0.3738, 0.0383], ["P", 0.8807, 0.1379, 0.0363], ["P", 0.6123, 0.8779, 0.0372], ["P", 0.8692, 0.6298, 0.039], ["In", 0.0203, 0.2474, 0.9912], ["In", 0.2364, 0.015, 0.006], ["In", 0.9616, 0.7853, 0.0035], ["In", 0.2663, 0.4722, 0.9984], ["In", 0.5005, 0.2422, 0.0], ["In", 0.7348, 0.0183, 0.0046], ["In", 0.4671, 0.8126, 0.991], ["In", 0.7668, 0.4835, 0.0028], ["O", 0.9567, 0.6745, 0.7198], ["O", 0.0202, 0.412, 0.6065], ["Sr", 0.7621, 0.4682, 0.4274], ["O", 0.8822, 0.0585, 0.8421], ["O", 0.5998, 0.702, 0.8953], ["Sr", 0.7037, 0.5203, 0.8852], ["Sr", 0.3864, 0.4256, 0.5829], ["Si", 0.5098, 0.2851, 0.8821], ["Sr", 0.2195, 0.0262, 0.7646], ["O", 0.5793, 0.8156, 0.768], ["Sr", 0.7557, 0.7069, 0.741], ["Sr", 0.7248, 0.2058, 0.8353], ["Sr", 0.019, 0.012, 0.5005], ["Si", 0.0834, 0.5321, 0.6088], ["Sr", 0.1703, 0.6876, 0.5428], ["O", 0.804, 0.6616, 0.442], ["O", 0.5128, 0.287, 0.8393], ["Sr", 0.8938, 0.5766, 0.668], ["O", 0.4025, 0.4515, 0.7713], ["O", 0.5557, 0.4557, 0.5471], ["Si", 0.8059, 0.9592, 0.8606], ["O", 0.9238, 0.774, 0.6411], ["Sr", 0.1671, 0.6569, 0.7305], ["O", 0.1149, 0.2006, 0.8899], ["Sr", 0.4643, 0.2393, 0.4494], ["O", 0.8214, 0.8455, 0.8358], ["Sr", 0.4468, 0.1289, 0.5366], ["Si", 0.4029, 0.8578, 0.5988], ["O", 0.1086, 0.5605, 0.6501], ["O", 0.4459, 0.8694, 0.8874], ["Si", 0.3952, 0.19, 0.7103], ["O", 0.1212, 0.1027, 0.9771], ["O", 0.5017, 0.2825, 0.7091], ["O", 0.1686, 0.6245, 0.4135], ["Sr", 0.9805, 0.8609, 0.6958], ["O", 0.935, 0.1766, 0.936], ["Sr", 0.2936, 0.6628, 0.6358], ["Sr", 0.5978, 0.633, 0.6389], ["Sr", 0.2696, 0.8289, 0.8509], ["O", 0.8467, 0.9205, 0.8998], ["O", 0.6737, 0.9985, 0.8605], ["Sr", 0.9639, 0.5994, 0.4785], ["O", 0.3914, 0.022, 0.4751], ["Sr", 0.7899, 0.2845, 0.5001], ["Sr", 0.6179, 0.7982, 0.8321], ["O", 0.432, 0.5149, 0.6384], ["Sr", 0.0136, 0.2477, 0.4396], ["Sr", 0.2588, 0.0571, 0.8916], ["Si", 0.8688, 0.8145, 0.5288], ["O", 0.1304, 0.6698, 0.8504], ["Sr", 0.97, 0.4896, 0.7523], ["O", 0.3998, 0.393, 0.4075], ["Sr", 0.9643, 0.4751, 0.8405], ["O", 0.2335, 0.4683, 0.8437], ["Sr", 0.3614, 0.87, 0.6996], ["O", 0.9952, 0.782, 0.5151], ["O", 0.6473, 0.4712, 0.4844], ["O", 0.8783, 0.6088, 0.894], ["O", 0.7579, 0.4171, 0.8319], ["O", 0.2356, 0.2373, 0.4337], ["O", 0.565, 0.8951, 0.4448], ["O", 0.5154, 0.7764, 0.6023], ["Si", 0.5465, 0.4068, 0.5071], ["O", 0.636, 0.2479, 0.8957], ["O", 0.7923, 0.2464, 0.4371], ["O", 0.5898, 0.0066, 0.5044], ["O", 0.0308, 0.0782, 0.7693], ["O", 0.3026, 0.2288, 0.6803], ["O", 0.9861, 0.2078, 0.5018], ["O", 0.845, 0.9002, 0.9806], ["Sr", 0.2181, 0.3667, 0.7751], ["Sr", 0.6904, 0.391, 0.7069], ["O", 0.2224, 0.538, 0.9501], ["Sr", 0.3735, 0.107, 0.6302], ["Sr", 0.5701, 0.0468, 0.9142], ["O", 0.3392, 0.1957, 0.75], ["O", 0.3309, 0.9064, 0.9747], ["Sr", 0.0553, 0.1558, 0.829], ["O", 0.2014, 0.5369, 0.5868], ["Si", 0.4973, 0.9323, 0.4814], ["O", 0.3003, 0.7868, 0.5809], ["O", 0.4799, 0.4156, 0.8953], ["O", 0.1507, 0.8847, 0.9026], ["O", 0.1748, 0.8683, 0.7244], ["Sr", 0.7363, 0.0089, 0.457], ["O", 0.1652, 0.446, 0.7201], ["Sr", 0.0889, 0.3526, 0.6724], ["O", 0.8251, 0.8971, 0.4112], ["Sr", 0.9974, 0.9821, 0.9401], ["O", 0.6291, 0.1369, 0.9741], ["O", 0.8726, 0.8157, 0.573], ["O", 0.0027, 0.3281, 0.795], ["O", 0.4251, 0.7111, 0.9404], ["O", 0.6117, 0.6077, 0.408], ["Sr", 0.2162, 0.7508, 0.9467], ["O", 0.1304, 0.5648, 0.7892], ["O", 0.3597, 0.6654, 0.706], ["O", 0.6191, 0.5889, 0.8189], ["O", 0.2178, 0.0128, 0.8293], ["Si", 0.7195, 0.5079, 0.8015], ["O", 0.5925, 0.111, 0.4133], ["O", 0.8839, 0.4508, 0.5183], ["O", 0.9755, 0.4504, 0.4311], ["O", 0.6707, 0.447, 0.7662], ["Sr", 0.4957, 0.5215, 0.9507], ["O", 0.6992, 0.5133, 0.9529], ["Sr", 0.7738, 0.7559, 0.9364], ["O", 0.481, 0.8145, 0.5027], ["O", 0.3925, 0.3611, 0.9748], ["O", 0.3238, 0.6597, 0.8153], ["Sr", 0.2572, 0.474, 0.4559], ["O", 0.4223, 0.417, 0.489], ["O", 0.4461, 0.9751, 0.5798], ["Sr", 0.5236, 0.287, 0.7744], ["Sr", 0.8951, 0.2144, 0.7528], ["Si", 0.0188, 0.262, 0.9141], ["Si", 0.8957, 0.7203, 0.6035], ["Sr", 0.9929, 0.5198, 0.9411], ["Sr", 0.762, 0.2791, 0.9444], ["Sr", 0.6373, 0.9967, 0.7424], ["Sr", 0.6146, 0.8641, 0.551], ["Sr", 0.2455, 0.0277, 0.4295], ["Sr", 0.2685, 0.3675, 0.9127], ["O", 0.3517, 0.8774, 0.4044], ["O", 0.941, 0.353, 0.8931], ["Sr", 0.0553, 0.3772, 0.538], ["Sr", 0.4625, 0.643, 0.762], ["O", 0.8309, 0.5832, 0.7914], ["O", 0.0007, 0.7356, 0.953], ["O", 0.8996, 0.3679, 0.7037], ["O", 0.4161, 0.1969, 0.8983], ["O", 0.1424, 0.5277, 0.504], ["Sr", 0.3681, 0.4487, 0.6968], ["O", 0.8182, 0.9071, 0.7332], ["O", 0.0915, 0.3307, 0.9443], ["Sr", 0.4396, 0.4883, 0.834], ["O", 0.5758, 0.2693, 0.5057], ["O", 0.007, 0.6398, 0.5907], ["Sr", 0.7436, 0.5446, 0.5484], ["O", 0.7034, 0.1634, 0.7724], ["O", 0.3566, 0.8902, 0.6386], ["O", 0.893, 0.3821, 0.9819], ["O", 0.7636, 0.7286, 0.5201], ["Sr", 0.6136, 0.6828, 0.4687], ["Si", 0.5096, 0.785, 0.9149], ["Sr", 0.984, 0.7688, 0.8782], ["O", 0.4444, 0.0613, 0.7036], ["Sr", 0.9243, 0.9209, 0.7852], ["O", 0.0411, 0.0318, 0.4375], ["O", 0.5812, 0.8585, 0.945], ["O", 0.8371, 0.9415, 0.5153], ["Si", 0.2046, 0.59, 0.8243], ["O", 0.7885, 0.6331, 0.6069], ["O", 0.3658, 0.2297, 0.5833], ["O", 0.7016, 0.5834, 0.6912]]}, "definitions": "The barrier for holes is the channel's valence edge less the insulator's, and that for electrons is the insulator's conduction edge less the channel's. By our own rule, the glass's valence edge passes over one filled level for every 20 anions, which in oxides usually puts it 0.2 to 0.7 eV under the highest, and with nitrogen can put it further. Its conduction edge passes over up to as many empty levels that are spread over fewer than ten atoms.", "run_times": ["r²SCAN and HSE06 on the channel's crystal in our DFT code (8 atoms): 28 s on 16 vCPUs (AMD EPYC).", "melt, quench and vibrations of the glass with PET-MAD, 6 runs (99 atoms): 1,245 to 2,985 s each on 4 vCPUs (AMD EPYC).", "r²SCAN relaxation of the glass in our DFT code, 6 runs (99 atoms): 154 to 745 s each on 16 vCPUs (AMD EPYC, Intel Xeon).", "levels of the glass in our DFT code, once with HSE06 and twice with dielectric-dependent PBE0, 6 runs (99 atoms): 181 to 401 s each on 16 vCPUs (AMD EPYC, Intel Xeon).", "melt and quench of the insulator on the channel with PET-MAD, 10 runs (243 atoms): 553 to 802 s each on 16 vCPUs (Intel Xeon).", "r²SCAN relaxation of the stack in our DFT code, 10 runs (243 atoms): 340 to 906 s each on 16 vCPUs (AMD EPYC, Intel Xeon)."]}